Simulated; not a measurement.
{"formula": "CsV3O6(SeO3)2", "space_group": "P6_3", "property": "surface energy and band edges", "of": {"face": "(1 0 -1 0)", "termination": "2 O, with O at 0.27 Å beneath it as cut"}, "method": {"name": "r²SCAN on a slab, with HSE06 for the band edges that are marked so", "program": "dft", "known_error": "In our tests on ten faces, ionisation energies were on average 0.4 eV off in HSE06 and 0.8 in r²SCAN, and up to 1.1 and 1.7 too low (MgO), and seven faces' affinities 0.3 and 0.4 eV off on average, and up to 0.9 and 1.2; the surface energy is untested."}, "notes": ["The band edges are the crystal's own, and leave out the face's states in the gap.", "The cut breaks 14.4 Cs–O (3.12 to 3.67 Å), 4.8 V–O (1.65 to 2.14 Å) and 2.4 Se–O (1.71 Å) bonds per nm², for the two new faces together.", "The slab is bare and stoichiometric. A learned potential (PET-OMat) chose its cut and starting positions, from which r²SCAN relaxed it, with its middle held. A reconstruction may have been missed.", "The remaining notes are on the crystal's structure and ground state.", "In a chromate or an alkali metal's vanadate, the gap in r²SCAN can be too wide, as four were by 15 to 23% in our tests."], "caution": "Some of these results are doubtful; see the notes after them.", "values": {"surface_energy_J_per_m2": 0.45, "ionisation_energy_eV": 7.42, "electron_affinity_eV": 4.6, "ionisation_energy_hse06_eV": 8.22, "electron_affinity_hse06_eV": 4.19, "gap_at_face_eV": 1.35, "filled_surface_states_above_valence_top_eV": 0.5, "empty_surface_states_below_conduction_bottom_eV": 0.96, "tensile_surface_stress_averaged_over_directions_N_per_m": 0.2, "outer_atoms_move_out_from_slab_middle_A": {"O": 0.11}}, "structure": {"cell": {"a": 7.124, "c": 11.732}, "sites": [["Cs", "2b", "1/3", "2/3", -0.0063], ["V", "6c", 0.1225, 0.3331, 0.3115], ["Se", "2a", 0, 0, 0.0942], ["Se", "2b", "1/3", "2/3", 0.5323], ["O", "6c", 0.0819, 0.5377, 0.2856], ["O", "6c", 0.1164, 0.8663, 0.1572], ["O", "6c", 0.121, 0.8704, 0.8426], ["O", "6c", 0.1995, 0.7834, 0.471]], "relaxed_in": "r²SCAN", "starting_structure": "a measured one from the Crystallography Open Database", "slab": {"atoms": 108, "thickness_A": 18.5, "surface_cell": {"a": 7.12, "b": 11.73, "gamma": 90.0}}}, "ground_state": {"method": "r²SCAN", "program": "dft", "energy_above_hull_meV_per_atom": 0, "magnetic_order": "none"}, "notes_on_the_results": {"notes": ["Relaxing forms new Se–O bonds of 1.66 Å in place of severed ones.", "It moves O atoms by up to 1.4 Å, so the values are of a face that has rearranged, and may no longer end as it was cut.", "The face's states suggest that broken Se–O bonds are left dangling, and a face that rebonds can have a far lower energy and other band edges.", "The surface stress isn't converged with thickness: a thinner slab gives 0.4 N/m.", "Another cut of this face gives 0.43 J/m²."]}, "run_times": {"this_property": ["The learned potential PET-OMat, first guess at the structure, which DFT may not use (36 atoms): 11 s on 4 vCPUs (Intel Xeon).", "The learned potential PET-OMat, screening and relaxations of candidate slabs, 8 runs: from 9 s (at most 128 atoms) to 14 min (at most 200 atoms, 8 faces) on 16 vCPUs, summing to 37 min.", "r²SCAN single point, 17 runs: from 14 s (72 atoms, 4 k-points, cell with vacuum) to 16 min (144 atoms, 24 k-points, cell with vacuum) on 16 vCPUs, summing to 41 min.", "r²SCAN single point, 5 runs (36 atoms): from 38 s (3×3×3 k-mesh) to 85 s (36 k-points) on 4 vCPUs (Intel Xeon), summing to 4.9 min.", "r²SCAN single point, 3 runs (cell with vacuum): from 7.2 min to 20 min (both of those: 216 atoms, 24 k-points) on 32 vCPUs, summing to 44 min.", "r²SCAN relaxation in a fixed cell, 8 runs (cell with vacuum): from 80 s (108 atoms, 6 k-points, 8 steps) to 6.4 min (144 atoms, 12 k-points, 5 steps) on 16 vCPUs, summing to 26 min.", "r²SCAN single point with band energies, 2 runs (108 atoms, 6 k-points, bands at 14 k-points, cell with vacuum): 84 s to 2.2 min each on 16 vCPUs.", "r²SCAN single point with band energies, 2 runs (36 atoms, bands at 1 k-point): 38 s (18 k-points) and 43 s (32 k-points) on 4 vCPUs (Intel Xeon).", "HSE06 single point with band energies (36 atoms, 32 k-points, bands at 1 k-point): 45 s on 16 vCPUs (AMD EPYC).", "HSE06 single point, 2 runs (72 atoms, 4 k-points, cell with vacuum): 80 s to 2.2 min each on 16 vCPUs (AMD EPYC).", "Together these used 54 vCPU-hours.", "These runs were for 8 cuts of its faces together."]}}